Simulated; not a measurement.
{"formula": "Si3C", "space_group": "P-4m2", "property": "lattice thermal conductivity", "of": {"temperature_K": 300}, "method": {"name": "the phonons' Boltzmann equation with three-phonon, four-phonon and isotope scattering but none by electrons, and wave-like tunnelling between branches, on forces from r²SCAN", "program": "The DFT code, phono3py 4.13 and FourPhonon 1.3, with our own scripts for the force constants", "known_error": "In our test of r²SCAN near 300 K on 44 crystals that are bonded in three dimensions, it lay typically 13% above single crystals' measured values and 50% above polycrystals', and one in ten was off by a factor of 2. None of those was a metal or a magnet, or held hydrogen."}, "notes": ["The conductivity is the ordered model's. Scattering by disorder is left out, so the disordered alloy's may be several times lower, above all where it mixes unlike masses.", "The conductivity is a mean over directions, for the perfect lattice as it is at 0 K, whether or not that survives to this temperature.", "The force constants were fitted to the forces in 128 randomly displaced supercells, without the long-range forces of Born charges, which need a gap.", "In r²SCAN the crystal has no gap, or one of under 0.1 eV. Heat that electrons carry, which is most of a good metal's, is left out, and so is their scattering of phonons. In our test, InAs, InSb and black phosphorus, whose calculated gaps are under 0.1 eV, came within 13% of their measured conductivities. Cu, TiC and θ-TaN came within 15% of the lattice's part in published calculations that have that scattering, but W was 4 times as high. Al was about 2 to 3.5 times as high as published even without it. TiN, HfN, TaC and NbC, which were checked for their high values, were 4 to 9 times as high as published lattice parts.", "The strongest bonds set the cubic forces' share, which says little of a loosely held atom.", "The carriers' medians are weighted by the heat that each mode carries, and that of the free path needn't be the product of the other two. These medians follow whichever modes still carry the heat, so more scattering can raise them.", "Branches are counted from the lowest at each wavevector.", "The phonons' mesh has 3,757 wavevectors, and a listed mode's share of the heat is that of all its equivalent wavevectors together. The modes nearest Γ also stand for the longer waves that the mesh misses, so their shares, and those of the lowest frequencies, depend on the mesh.", "The grains' walls are taken to scatter every phonon.", "The heat capacity and the diffusivity too are the vibrations' alone.", "The supercells' electrons are smeared by 0.2 eV, which weakens any anomaly that comes from the Fermi surface.", "Wavevectors q are in the reciprocal axes of the conventional cell."], "values": {"conductivity_W_per_m_K": 89, "conductivity_by_axis_W_per_m_K": {"a": 92, "b": 92, "c": 83}, "isotopically_pure_conductivity_W_per_m_K": 94, "conductivity_in_100_nm_grains_W_per_m_K": 34, "lattice_thermal_diffusivity_mm2_per_s": 44, "isochoric_heat_capacity_MJ_per_m3_K": 2.01, "heat_carriers": {"median_free_path_nm": 170, "median_speed_km_per_s": 5.1, "median_lifetime_ps": 32, "percent_of_heat_capacity_that_carries_half_the_heat": 2.4}, "frequency_below_which_heat_is_carried_cm-1": {"50%": 135, "90%": 227}, "percent_of_heat_by_frequency_cm-1": {"0 to 50": 13, "50 to 100": 22, "100 to 150": 22, "150 to 200": 26, "200 to 250": 10, "250 to 300": 3, "over 300": 4}, "percent_of_heat_by_branch": {"1": 35, "2": 29, "3": 25, "4": 6, "5": 4, "6": 1, "7 to 12": 1}, "modes_that_carry_the_most_heat": [{"branch": 1, "at": "q = (1/17, 0, 0)", "equivalent_wavevectors": 4, "frequency_cm-1": 30, "speed_km_per_s": 5.1, "lifetime_ps": 1300, "percent_of_heat": 5.7}, {"branch": 3, "at": "q = (0, 0, 1/13)", "equivalent_wavevectors": 2, "frequency_cm-1": 48, "speed_km_per_s": 9.4, "lifetime_ps": 380, "percent_of_heat": 2.3}, {"branch": 3, "at": "q = (1/17, 0, 0)", "equivalent_wavevectors": 4, "frequency_cm-1": 55, "speed_km_per_s": 9.3, "lifetime_ps": 140, "percent_of_heat": 2.0}, {"branch": 3, "at": "q = (1/17, 0, 1/13)", "equivalent_wavevectors": 8, "frequency_cm-1": 79, "speed_km_per_s": 10, "lifetime_ps": 62, "percent_of_heat": 1.7}, {"branch": 1, "at": "q = (1/17, 1/17, 1/13)", "equivalent_wavevectors": 8, "frequency_cm-1": 50, "speed_km_per_s": 5.7, "lifetime_ps": 180, "percent_of_heat": 1.4}, {"branch": 2, "at": "q = (1/17, 0, 1/13)", "equivalent_wavevectors": 8, "frequency_cm-1": 44, "speed_km_per_s": 5.5, "lifetime_ps": 170, "percent_of_heat": 1.4}, {"branch": 1, "at": "q = (1/17, 0, 1/13)", "equivalent_wavevectors": 8, "frequency_cm-1": 40, "speed_km_per_s": 5.1, "lifetime_ps": 170, "percent_of_heat": 1.2}, {"branch": 3, "at": "q = (1/17, 1/17, 1/13)", "equivalent_wavevectors": 8, "frequency_cm-1": 95, "speed_km_per_s": 9.5, "lifetime_ps": 54, "percent_of_heat": 1.1}], "heat_capacity_weighted_anharmonic_linewidth_percent_of_frequency": 0.46, "cubic_forces_at_classical_thermal_displacements_percent_of_harmonic": 14, "four_phonon_percent_of_heat_carrying_phonons_scattering": 4, "tunnelling_percent_of_conductivity": 0}, "structure": {"cell": {"a": 3.429, "c": 5}, "sites": [["Si", "1a", 0, 0, 0], ["Si", "2g", 0, 0.5, 0.297], ["C", "1c", 0.5, 0.5, 0.5]], "relaxed_in": "r²SCAN", "starting_structure": "an ordered model of a disordered alloy, made by putting other elements into a structure from the Materials Project or the Crystallography Open Database and relaxing it with the learned potential PET-OMat"}, "ground_state": {"method": "r²SCAN", "program": "dft", "energy_above_hull_meV_per_atom": 412, "magnetic_order": "none"}, "notes_on_the_results": {"notes": ["The conductivity would be 4% higher without four-phonon scattering, and 1% lower in the relaxation-time approximation.", "Our own correction for the longest sound waves, which phono3py's mesh samples poorly, gives 9% of the conductivity.", "A separate calculation of its harmonic spectrum, by frozen waves, found no imaginary mode at its own wavevectors."]}, "run_times": {"this_property": ["Drawing of randomly displaced supercells: 1 s on 4 vCPUs (AMD EPYC).", "r²SCAN single point, 112 runs: from 4 s (24 atoms, 48 k-points) to 13 s (32 atoms, 100 k-points) on 16 vCPUs (AMD EPYC), summing to 13 min.", "r²SCAN single point, 20 runs: from 8 s (16 atoms, 4×4×4 k-mesh) to 12 s (20 atoms, 50 k-points) on 4 vCPUs (AMD EPYC), summing to 3.4 min.", "phono3py and FourPhonon, phonon Boltzmann transport with three-phonon scattering and randomly sampled four-phonon processes, after a fit of force constants to given forces (4 atoms, 3,757 three-phonon q-points): 2.2 min on 16 vCPUs (AMD EPYC).", "Together these used 4.3 vCPU-hours."]}}